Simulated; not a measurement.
{"formula": "TlAgPuTe3", "space_group": "Cmcm", "property": "Bader charges", "method": {"name": "r²SCAN+rVV10, with Bader's analysis of the density", "program": "our DFT code", "known_error": "In our tests on over 100 crystals, our DFT code's and VASP's mean charges of an element differed by 0.01 e in the median, and by about 0.3 e at most, in perchlorates, where our DFT code's match a calculation with all the electrons."}, "notes": ["Sites are numbered by element in the order of the structure's list, and are given only where an element's atoms differ by 0.05 e or more.", "A Bader charge is not an oxidation state: in a salt it's usually smaller, and in an alloy it also counts how the atoms share the space.", "Our own script averages the atoms' charges, and gives any maximum of the density on a bond between two like atoms of a non-metal or metalloid to those atoms.", "The values leave out spin–orbit coupling.", "The remaining notes are on the crystal's structure and ground state.", "A partly filled 5f shell has several states in r²SCAN, and a calculation can end in one that is up to 0.1 eV per atom above the lowest, with another gap and another ranking of the magnetic orders.", "r²SCAN+rVV10 can choose the wrong magnetic order, or give one to a crystal that really has none."], "caution": "The crystal's structure or ground state is in some doubt; see the notes after the results.", "values": {"mean_charges_e": {"Tl": 0.52, "Ag": 0.01, "Pu": 1.59, "Te": -0.71}, "charges_of_unlike_sites_e": {"Te1": -0.66, "Te2": -0.73}, "mean_basin_volumes_Å3": {"Tl": 30.5, "Ag": 21.6, "Pu": 21.8, "Te": 38.0}}, "structure": {"cell": {"a": 4.422, "b": 14.91, "c": 11.4}, "sites": [["Tl", "4c", 0, 0.2415, 0.25], ["Ag", "4c", 0, 0.5372, 0.25], ["Pu", "4a", 0, 0, 0], ["Te", "4c", 0, 0.9215, 0.25], ["Te", "8f", 0, 0.3612, 0.5473]], "relaxed_in": "r²SCAN+rVV10", "starting_structure": "a calculated one from the Alexandria database"}, "ground_state": {"method": "r²SCAN+rVV10", "program": "our DFT code", "energy_above_hull_meV_per_atom": 22, "magnetic_order": "antiferromagnetic"}, "notes_on_the_results": {"notes": ["The remaining notes are on the crystal's structure and ground state.", "The ground state's moments on plutonium are the spins alone, without the orbital moments that spin–orbit coupling brings. The real moments on plutonium, and their order, may be quite different, or they may vanish.", "In its magnetic order, a distortion strains the crystal by up to 0.3% and shifts atoms by up to 0.07 Å, which is averaged out in the structure that is given.", "The ground state's band edges weren't searched for again with spin–orbit coupling, so its gap with that may be too wide.", "In r²SCAN+rVV10, a gap as narrow as this crystal's is often half the real one, or less."]}, "run_times": {"this_property": ["Our DFT code, r²SCAN+rVV10 single point with Bader charges (24 atoms, 144 k-points, spin-polarised): 17 min on 16 vCPUs (Intel Xeon)."]}}